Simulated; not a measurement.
{"material": "NbGa₃ on 3C-SiC(110)", "family": "contacts to silicon carbide", "design": {"semiconductor": "3C-SiC", "face": "(110)", "contact": "NbGa3"}, "name": "NbGa₃ on 3C-SiC(110)", "semiconductor": "3C-SiC", "semiconductor_face": "(110)", "contact": "NbGa3", "contact_structure": "relaxed from COD 8107412", "contact_space_group": "I4/mmm", "spin": "none, so any magnetic order is left out", "terminating_element": null, "segregated_element": null, "method": "Periodic cells of alternating semiconductor and contact, each with two interfaces and its own orientation of the contact, which takes the strain. The learned potential PET-MAD chose each cell's endings and arrangement. Our DFT code then relaxed all but the semiconductor's middle in r²SCAN (PAW, 480 eV). A barrier joins r²SCAN's Fermi level to the bulk's HSE06 band edges through the electrostatic potential in that middle, with spin–orbit coupling in the valence edge. It and the interface energy are means of the cell's two interfaces. The interface energy is against the bulk semiconductor and the strained contact, whose strain energy is the learned potential's, at the chemical potentials given, which are in the middle of any range that is left free, and against the pure element for any added atoms. That with no reservoir has each cell at the potentials that favour it least, of those that the two crystals allow. A relaxation has settled once its forces are under 0.12 eV/Å and the next step promises under 0.03 eV, or once they are under 0.35 eV/Å and two steps have gained under 0.03 eV.", "check_against_measurements": {"summary": "This method failed its comparison with measurements on such contacts. Against 8 published barriers of cleanly laid or reacted contacts on bare 6H-SiC, it was 0.39 eV off (root mean square), and 0.18 eV too high on average. Seven more, on oxygen-covered 3C-SiC, were 0.71 eV too low. Over all 15, the difference between two contacts was 0.51 eV off, which is worse than the 0.41 eV of predicting none, and had the right sign in only 12 of 23 pairs that differ by 0.2 eV or more. Most compounds, and interface energies, are unchecked. The calculated gaps are 0.11 to 0.14 eV under the measured ones in Hara's thesis (Kyoto University). So these values are this method's, and aren't known to be a real contact's.", "properties": {}}, "notes": ["every interface is clean and at 0 K; the search lets the outer 3 to 4 Å of each crystal mix, which for a reactive metal can take up most or all of the contact, as that may be only 11 Å thick", "the search is short and can miss the lowest arrangement, and the barriers have no image lowering or band bending", "the k-mesh is shifted to leave out the zone's centre, so states at a band's very edge aren't sampled; a negative barrier means that the Fermi level lies in the band, and its size is rough", "VASP supplied the band edges' small steps from the k-mesh to the true extrema, and the spin–orbit shift"], "electron_barrier_eV": 0.78, "hole_barrier_eV": 1.45, "hse06_band_gap_eV": 2.22, "interface_energy_J_per_m2": 2.44, "interface_energy_with_no_reservoir_J_per_m2": 2.6, "values_are": "means over the cells", "cells_without_a_result": 0, "barrier_standard_error_eV": 0.16, "barrier_standard_error_is": "from the 0.27 eV by which such a contact's cells usually scatter", "chemical_potentials_against_the_elements_eV": {"Si": -0.36, "C": -0.36, "Nb": -0.69, "Ga": -0.23}, "cells": [{"contact_face": "(103)", "contact_strains_percent": [3.8, -4.9], "area_angstrom2": 53.6, "formula": "C48Ga33Nb12Si48", "electron_barrier_eV": 0.91, "hole_barrier_eV": 1.31, "interface_energy_J_per_m2": 2.41, "k_mesh": [4, 4, 1], "largest_force_eV_per_angstrom": 0.115, "relaxation_settled": true, "thickest_mixed_layer_angstrom": 0.0, "contact_atoms": 45, "contact_atoms_over_3.6_angstrom_from_the_semiconductors": 29, "structure_from_the_learned_potential": {"lattice_angstrom": [[6.157, 4.354, 0.0], [-6.157, 4.354, 0.0], [0.876, -3.633, 32.473]], "species": ["Nb", "Nb", "Ga", "Ga", "Ga", "Ga", "Ga", "Nb", "Ga", "Nb", "Ga", "C", "Si", "C", "Si", "C", "Si", "C", "Si", "Si", "Si", "C", "C", "C", "Si", "C", "Si", "Si", "C", "Si", "C", "Si", "C", "Si", "C", "Si", "C", "Si", "C", "Si", "C", "Si", "C", "Si", "C", "Si", "C", "Si", "C", "Si", "C", "Si", "C", "Si", "C", "Si", "C", "Si", "C", "Si", "C", "Si", "C", "Si", "C", "Si", "C", "Si", "C", "Si", "C", "Si", "C", "Si", "C", "Si", "C", "Si", "C", "Si", "C", "Si", "C", "Si", "C", "Si", "C", "Si", "C", "Si", "C", "C", "Si", "C", "Si", "Si", "C", "Si", "C", "Si", "C", "C", "C", "Si", "Si", "C", "Si", "Ga", "Ga", "Nb", "Nb", "Ga", "Ga", "Ga", "Ga", "Ga", "Ga", "Nb", "Nb", "Ga", "Ga", "Ga", "Ga", "Ga", "Ga", "Nb", "Nb", "Ga", "Ga", "Ga", "Ga", "Ga", "Ga", "Nb", "Nb", "Ga", "Ga", "Ga", "Ga", "Ga", "Ga"], "cartesian_positions_angstrom": [[2.175, 2.472, -12.666], [5.167, 4.563, -12.615], [-2.245, 4.501, -12.069], [0.913, 6.918, -11.937], [-0.307, 2.471, -11.482], [-1.592, 6.68, -11.109], [-4.435, 4.964, -10.661], [-2.928, 2.365, -10.47], [2.764, 4.04, -10.389], [0.148, 4.764, -10.324], [5.342, 4.658, -9.866], [-3.081, 3.214, -8.519], [1.407, 6.575, -8.51], [3.084, 3.175, -8.488], [1.526, 2.16, -8.464], [0.071, 3.323, -8.476], [-1.502, 6.524, -8.468], [-0.083, 7.715, -8.411], [-1.44, 2.275, -8.337], [3.071, 4.351, -6.988], [-3.084, 4.328, -6.981], [1.54, 5.468, -6.943], [-1.539, 5.405, -6.94], [-4.619, 5.417, -6.928], [0.027, 4.36, -6.941], [-1.543, 1.096, -6.884], [-0.014, 0.016, -6.882], [1.544, 6.532, -5.39], [0.006, 3.266, -5.388], [-1.547, 6.525, -5.399], [-3.082, 3.272, -5.399], [-1.544, 2.189, -5.368], [3.078, 3.274, -5.411], [1.546, 2.178, -5.396], [-0.003, 7.609, -5.372], [-3.079, 4.354, -3.848], [1.539, 5.442, -3.848], [0.0, 0.0, -3.848], [-1.539, 5.442, -3.848], [0.0, 4.354, -3.848], [-1.539, 1.088, -3.848], [3.079, 4.354, -3.848], [1.539, 1.088, -3.848], [-1.539, 6.531, -2.309], [-3.079, 3.265, -2.309], [1.539, 2.177, -2.309], [0.0, 7.619, -2.309], [1.539, 6.531, -2.309], [0.0, 3.265, -2.309], [-1.539, 2.177, -2.309], [3.079, 3.265, -2.309], [-6.157, 4.354, -0.77], [-1.539, 5.442, -0.77], [3.079, 4.354, -0.77], [1.539, 1.088, -0.77], [-3.079, 4.354, -0.77], [1.539, 5.442, -0.77], [0.0, 4.354, -0.77], [-1.539, 1.088, -0.77], [1.539, 2.177, 0.77], [0.0, 7.619, 0.77], [-1.539, 2.177, 0.77], [3.079, 3.265, 0.77], [-1.539, 6.531, 0.77], [-3.079, 3.265, 0.77], [1.539, 6.531, 0.77], [0.0, 3.265, 0.77], [3.079, 4.354, 2.309], [1.539, 1.088, 2.309], [0.0, 4.354, 2.309], [-1.539, 1.088, 2.309], [-6.157, 4.354, 2.309], [-1.539, 5.442, 2.309], [-3.079, 4.354, 2.309], [1.539, 5.442, 2.309], [-1.539, 2.177, 3.848], [3.079, 3.265, 3.848], [1.539, 6.531, 3.848], [0.0, 3.265, 3.848], [1.539, 2.177, 3.848], [0.0, 7.619, 3.848], [-1.539, 6.531, 3.848], [-3.079, 3.265, 3.848], [-0.002, 4.362, 5.378], [-1.542, 1.086, 5.386], [-3.084, 4.36, 5.399], [1.548, 5.436, 5.371], [3.083, 4.345, 5.399], [-4.619, 5.451, 5.404], [0.004, -0.001, 5.39], [-1.544, 5.441, 5.39], [-0.013, 3.269, 6.898], [-1.546, 2.193, 6.921], [0.008, 7.568, 6.912], [1.559, 6.497, 6.919], [-1.546, 6.517, 6.957], [3.09, 3.266, 6.955], [1.532, 2.194, 6.966], [-3.084, 3.268, 6.966], [6.115, 4.359, 8.393], [1.568, 5.34, 8.403], [-1.512, 1.137, 8.438], [1.478, 1.063, 8.444], [-0.035, 4.373, 8.431], [-3.084, 4.474, 8.454], [-1.534, 5.496, 8.525], [3.16, 4.337, 8.556], [1.208, 6.609, 9.843], [-0.505, 2.381, 9.887], [-1.561, 6.855, 10.46], [-4.692, 4.758, 10.634], [2.051, 2.994, 11.02], [-2.844, 2.65, 11.272], [0.086, 4.773, 11.316], [5.03, 4.806, 11.617], [-2.38, 4.928, 12.26], [0.695, 7.084, 12.44], [-0.52, 2.696, 12.855], [2.562, 4.889, 12.886], [-4.837, 4.99, 13.465], [-1.843, 7.115, 13.414], [-3.021, 2.81, 14.021], [0.06, 4.955, 14.067], [4.996, 5.005, 14.587], [1.899, 2.846, 14.594], [-2.44, 5.043, 15.21], [0.649, 7.229, 15.246], [-0.626, 2.898, 15.772], [2.479, 5.082, 15.773], [-4.918, 5.114, 16.395], [-1.838, 7.271, 16.36], [-3.086, 2.962, 16.958], [0.03, 5.161, 16.974], [1.825, 3.032, 17.481], [4.873, 5.166, 17.489], [-2.516, 5.194, 18.12], [0.577, 7.405, 18.156], [-0.633, 3.039, 18.646], [2.43, 5.23, 18.802], [1.262, 0.993, 19.313], [4.218, 3.032, 19.213]]}, "structure_relaxed_in_r2scan": {"lattice_angstrom": [[6.157, 4.354, 0.0], [-6.157, 4.354, 0.0], [0.985, -3.697, 32.46]], "species": ["Nb", "Nb", "Ga", "Ga", "Ga", "Ga", "Ga", "Nb", "Ga", "Nb", "Ga", "C", "Si", "C", "Si", "C", "Si", "C", "Si", "Si", "Si", "C", "C", "C", "Si", "C", "Si", "Si", "C", "Si", "C", "Si", "C", "Si", "C", "Si", "C", "Si", "C", "Si", "C", "Si", "C", "Si", "C", "Si", "C", "Si", "C", "Si", "C", "Si", "C", "Si", "C", "Si", "C", "Si", "C", "Si", "C", "Si", "C", "Si", "C", "Si", "C", "Si", "C", "Si", "C", "Si", "C", "Si", "C", "Si", "C", "Si", "C", "Si", "C", "Si", "C", "Si", "C", "Si", "C", "Si", "C", "Si", "C", "C", "Si", "C", "Si", "Si", "C", "Si", "C", "Si", "C", "C", "C", "Si", "Si", "C", "Si", "Ga", "Ga", "Nb", "Nb", "Ga", "Ga", "Ga", "Ga", "Ga", "Ga", "Nb", "Nb", "Ga", "Ga", "Ga", "Ga", "Ga", "Ga", "Nb", "Nb", "Ga", "Ga", "Ga", "Ga", "Ga", "Ga", "Nb", "Nb", "Ga", "Ga", "Ga", "Ga", "Ga", "Ga"], "cartesian_positions_angstrom": [[2.07, 2.494, -12.665], [5.095, 4.576, -12.589], [-2.274, 4.495, -12.073], [0.859, 6.947, -11.807], [-0.333, 2.424, -11.41], [-1.631, 6.649, -11.054], [-4.413, 5.001, -10.603], [-2.928, 2.361, -10.466], [2.74, 4.062, -10.373], [0.119, 4.718, -10.355], [5.354, 4.629, -9.856], [-3.074, 3.204, -8.523], [1.389, 6.558, -8.522], [3.09, 3.179, -8.491], [1.537, 2.16, -8.461], [0.069, 3.319, -8.482], [-1.49, 6.527, -8.449], [-0.08, 7.726, -8.4], [-1.437, 2.258, -8.351], [3.072, 4.358, -6.98], [-3.086, 4.32, -6.97], [1.539, 5.472, -6.948], [-1.535, 5.395, -6.944], [-4.613, 5.422, -6.924], [0.034, 4.355, -6.939], [-1.543, 1.099, -6.882], [-0.01, 0.022, -6.874], [1.545, 6.533, -5.392], [0.007, 3.265, -5.387], [-1.546, 6.522, -5.4], [-3.08, 3.271, -5.395], [-1.544, 2.19, -5.366], [3.079, 3.274, -5.411], [1.549, 2.179, -5.39], [-0.002, 7.608, -5.372], [-3.079, 4.354, -3.848], [1.539, 5.442, -3.848], [0.0, 0.0, -3.848], [-1.539, 5.442, -3.848], [0.0, 4.354, -3.848], [-1.539, 1.088, -3.848], [3.079, 4.354, -3.848], [1.539, 1.088, -3.848], [-1.539, 6.531, -2.309], [-3.079, 3.265, -2.309], [1.539, 2.177, -2.309], [0.0, 7.619, -2.309], [1.539, 6.531, -2.309], [0.0, 3.265, -2.309], [-1.539, 2.177, -2.309], [3.079, 3.265, -2.309], [-6.157, 4.354, -0.77], [-1.539, 5.442, -0.77], [3.079, 4.354, -0.77], [1.539, 1.088, -0.77], [-3.079, 4.354, -0.77], [1.539, 5.442, -0.77], [0.0, 4.354, -0.77], [-1.539, 1.088, -0.77], [1.539, 2.177, 0.77], [0.0, 7.619, 0.77], [-1.539, 2.177, 0.77], [3.079, 3.265, 0.77], [-1.539, 6.531, 0.77], [-3.079, 3.265, 0.77], [1.539, 6.531, 0.77], [0.0, 3.265, 0.77], [3.079, 4.354, 2.309], [1.539, 1.088, 2.309], [0.0, 4.354, 2.309], [-1.539, 1.088, 2.309], [-6.157, 4.354, 2.309], [-1.539, 5.442, 2.309], [-3.079, 4.354, 2.309], [1.539, 5.442, 2.309], [-1.539, 2.177, 3.848], [3.079, 3.265, 3.848], [1.539, 6.531, 3.848], [0.0, 3.265, 3.848], [1.539, 2.177, 3.848], [0.0, 7.619, 3.848], [-1.539, 6.531, 3.848], [-3.079, 3.265, 3.848], [0.002, 4.366, 5.37], [-1.543, 1.085, 5.388], [-3.085, 4.361, 5.398], [1.548, 5.445, 5.378], [3.078, 4.348, 5.399], [-4.619, 5.45, 5.403], [0.005, -0.001, 5.392], [-1.544, 5.441, 5.389], [-0.008, 3.274, 6.883], [-1.543, 2.2, 6.912], [0.008, 7.574, 6.917], [1.561, 6.497, 6.937], [-1.553, 6.526, 6.941], [3.09, 3.269, 6.95], [1.533, 2.194, 6.955], [-3.083, 3.276, 6.971], [6.097, 4.348, 8.407], [1.569, 5.328, 8.423], [-1.503, 1.16, 8.44], [1.48, 1.054, 8.443], [-0.042, 4.377, 8.41], [-3.069, 4.484, 8.455], [-1.53, 5.518, 8.521], [3.171, 4.321, 8.564], [1.186, 6.508, 9.93], [-0.488, 2.418, 9.851], [-1.566, 6.876, 10.438], [-4.734, 4.751, 10.609], [2.045, 2.964, 11.055], [-2.875, 2.71, 11.189], [-0.014, 4.746, 11.27], [4.931, 4.868, 11.47], [-2.424, 4.954, 12.215], [0.647, 7.109, 12.427], [-0.513, 2.673, 12.819], [2.558, 4.903, 12.839], [-4.86, 5.0, 13.44], [-1.853, 7.126, 13.407], [-3.027, 2.814, 13.981], [0.044, 4.934, 14.028], [4.987, 4.991, 14.555], [1.901, 2.852, 14.565], [-2.436, 5.03, 15.178], [0.652, 7.202, 15.199], [-0.63, 2.884, 15.774], [2.476, 5.07, 15.764], [-4.915, 5.09, 16.367], [-1.825, 7.24, 16.365], [-3.074, 2.942, 16.932], [0.044, 5.14, 16.958], [1.836, 2.991, 17.49], [4.876, 5.146, 17.476], [-2.491, 5.162, 18.125], [0.58, 7.393, 18.151], [-0.616, 2.997, 18.665], [2.464, 5.173, 18.814], [1.301, 0.964, 19.313], [4.257, 2.978, 19.212]]}}, {"contact_face": "(101)", "contact_strains_percent": [5.7, -6.2], "area_angstrom2": 53.6, "formula": "C56Ga37Nb9Si56", "electron_barrier_eV": 0.65, "hole_barrier_eV": 1.57, "interface_energy_J_per_m2": 2.3, "rough_electron_barriers_at_the_semiconductors_upper_and_lower_faces_from_the_field_in_its_middle_eV": [0.71, 0.58], "k_mesh": [6, 4, 1], "largest_force_eV_per_angstrom": 0.037, "relaxation_settled": true, "thickest_mixed_layer_angstrom": 0.0, "contact_atoms": 46, "contact_atoms_over_3.6_angstrom_from_the_semiconductors": 30, "structure_from_the_learned_potential": {"lattice_angstrom": [[3.079, 4.354, 0.0], [-9.236, 4.354, 0.0], [-4.064, -0.054, 35.903]], "species": ["Nb", "Nb", "Nb", "Ga", "Ga", "Ga", "Ga", "Ga", "Ga", "Ga", "Ga", "Ga", "C", "Si", "C", "Si", "Si", "C", "Si", "C", "Si", "C", "C", "Si", "C", "Si", "Si", "C", "C", "Si", "Si", "Si", "C", "C", "Si", "C", "C", "Si", "C", "C", "Si", "Si", "C", "Si", "Si", "C", "Si", "C", "Si", "C", "Si", "C", "Si", "C", "Si", "C", "Si", "C", "Si", "C", "Si", "C", "Si", "C", "Si", "C", "Si", "C", "Si", "C", "Si", "C", "Si", "C", "Si", "C", "Si", "C", "Si", "C", "Si", "C", "Si", "C", "Si", "C", "Si", "C", "Si", "C", "Si", "C", "Si", "C", "Si", "C", "Si", "C", "Si", "C", "Si", "C", "Si", "C", "Si", "C", "Si", "C", "C", "Si", "C", "Si", "Si", "C", "C", "Si", "Si", "Si", "Si", "C", "C", "C", "C", "Si", "Ga", "Ga", "Ga", "Ga", "Ga", "Ga", "Ga", "Ga", "Ga", "Ga", "Nb", "Nb", "Nb", "Ga", "Ga", "Ga", "Ga", "Ga", "Ga", "Ga", "Ga", "Ga", "Nb", "Nb", "Nb", "Ga", "Ga", "Ga", "Ga", "Ga", "Ga", "Ga", "Ga", "Ga"], "cartesian_positions_angstrom": [[-3.114, 5.522, -15.94], [-0.854, 2.89, -15.895], [-8.155, 4.054, -15.694], [-5.374, 3.759, -15.06], [1.782, 2.429, -15.03], [-1.743, 1.488, -13.878], [-4.65, 6.162, -13.907], [-1.388, 5.846, -13.927], [-2.974, 3.842, -13.66], [0.066, 3.694, -13.436], [2.98, 4.064, -13.236], [-6.784, 4.682, -13.038], [-3.058, 3.294, -11.622], [-4.632, 2.272, -11.602], [-6.196, 3.307, -11.543], [-1.533, 2.194, -11.498], [-4.636, 6.593, -11.484], [0.038, 3.163, -11.521], [-7.651, 6.476, -11.463], [-6.181, 7.604, -11.433], [-3.062, 4.379, -10.086], [-1.529, 5.465, -10.085], [-4.617, 5.432, -10.022], [-0.001, 4.345, -10.058], [-1.555, 1.078, -10.008], [-6.159, 4.347, -9.991], [-0.012, 0.005, -9.964], [-7.698, 5.411, -9.934], [-3.075, 3.282, -8.518], [-4.608, 2.18, -8.502], [-4.618, 6.529, -8.463], [-1.546, 2.186, -8.474], [-6.151, 3.254, -8.464], [-0.007, 3.272, -8.487], [1.534, 2.181, -8.437], [-6.161, 7.614, -8.439], [-1.534, 5.446, -6.952], [-3.076, 4.356, -6.952], [-4.618, 5.438, -6.93], [-1.541, 1.093, -6.933], [-6.157, 4.349, -6.925], [-0.0, 4.356, -6.939], [-7.698, 5.439, -6.908], [-0.001, 0.001, -6.912], [-4.617, 6.529, -5.387], [-6.156, 3.262, -5.388], [-1.538, 6.529, -5.398], [-3.078, 3.269, -5.401], [-7.697, 6.532, -5.38], [-6.158, 7.617, -5.38], [-1.54, 2.179, -5.39], [-0.0, 3.269, -5.393], [-6.157, 4.354, -3.848], [-4.618, 5.442, -3.848], [-3.079, 4.354, -3.848], [-1.539, 5.442, -3.848], [-9.236, 4.354, -3.848], [-7.696, 5.442, -3.848], [0.0, 4.354, -3.848], [-1.539, 1.088, -3.848], [-4.618, 6.531, -2.309], [-6.157, 3.265, -2.309], [-4.618, 2.177, -2.309], [-3.079, 3.265, -2.309], [-7.696, 6.531, -2.309], [-6.157, 7.619, -2.309], [-1.539, 2.177, -2.309], [0.0, 3.265, -2.309], [-6.157, 4.354, -0.77], [-4.618, 5.442, -0.77], [-3.079, 4.354, -0.77], [-1.539, 5.442, -0.77], [-6.157, 8.708, -0.77], [-7.696, 5.442, -0.77], [0.0, 4.354, -0.77], [-1.539, 1.088, -0.77], [-4.618, 6.531, 0.77], [-6.157, 3.265, 0.77], [-4.618, 2.177, 0.77], [-3.079, 3.265, 0.77], [-7.696, 6.531, 0.77], [-6.157, 7.619, 0.77], [-1.539, 2.177, 0.77], [0.0, 3.265, 0.77], [-6.157, 4.354, 2.309], [-4.618, 5.442, 2.309], [-3.079, 4.354, 2.309], [-1.539, 5.442, 2.309], [-9.236, 4.354, 2.309], [-7.696, 5.442, 2.309], [0.0, 4.354, 2.309], [-1.539, 1.088, 2.309], [-4.618, 6.531, 3.848], [-6.157, 3.265, 3.848], [-4.618, 2.177, 3.848], [-3.079, 3.265, 3.848], [-7.696, 6.531, 3.848], [-6.157, 7.619, 3.848], [-1.539, 2.177, 3.848], [0.0, 3.265, 3.848], [-6.152, 4.364, 5.375], [-4.605, 5.438, 5.374], [-3.069, 4.351, 5.388], [-1.536, 5.446, 5.399], [-9.243, 4.363, 5.375], [-7.7, 5.443, 5.395], [-0.007, 4.348, 5.401], [-1.55, 1.091, 5.408], [-6.16, 7.594, 6.874], [-4.608, 6.553, 6.889], [-6.145, 3.276, 6.91], [-4.61, 2.192, 6.95], [1.528, 2.177, 6.954], [-3.076, 3.264, 6.953], [-0.014, 3.236, 6.952], [-1.541, 2.152, 6.989], [-6.142, 4.43, 8.384], [-3.106, 4.459, 8.406], [-6.1, 8.639, 8.406], [-1.52, 5.422, 8.429], [-4.642, 5.526, 8.421], [-1.508, 0.958, 8.471], [-7.715, 5.426, 8.458], [-0.018, 4.334, 8.478], [-5.196, 6.831, 9.99], [-1.334, 1.383, 10.396], [-1.563, 5.962, 10.373], [-7.716, 5.767, 10.527], [-6.042, 3.609, 10.616], [-3.251, 3.774, 10.662], [-0.254, 3.706, 10.898], [2.328, 3.481, 12.005], [-4.875, 5.081, 12.216], [-2.871, 1.989, 12.364], [-0.063, 1.798, 12.787], [-4.244, 7.634, 12.962], [-2.079, 4.686, 12.955], [-6.703, 5.896, 13.862], [0.561, 4.324, 13.891], [-4.689, 2.972, 13.903], [-5.999, 8.55, 14.689], [-1.779, 2.753, 14.755], [-3.888, 5.625, 14.722], [0.826, 2.449, 15.698], [-1.16, 5.364, 15.608], [-6.344, 3.948, 15.639], [-1.55, 0.768, 16.508], [-3.62, 3.641, 16.503], [-5.672, 6.583, 16.472], [-8.075, 4.815, 17.401], [-0.975, 3.457, 17.515], [-2.879, 6.299, 17.391], [1.823, 3.168, 18.297], [-3.246, 1.682, 18.343], [-5.177, 4.788, 18.343], [-0.552, 1.436, 19.143], [-2.673, 4.558, 19.418], [-4.538, 7.254, 19.134]]}, "structure_relaxed_in_r2scan": {"lattice_angstrom": [[3.079, 4.354, 0.0], [-9.236, 4.354, 0.0], [-3.914, -0.035, 35.85]], "species": ["Nb", "Nb", "Nb", "Ga", "Ga", "Ga", "Ga", "Ga", "Ga", "Ga", "Ga", "Ga", "C", "Si", "C", "Si", "Si", "C", "Si", "C", "Si", "C", "C", "Si", "C", "Si", "Si", "C", "C", "Si", "Si", "Si", "C", "C", "Si", "C", "C", "Si", "C", "C", "Si", "Si", "C", "Si", "Si", "C", "Si", "C", "Si", "C", "Si", "C", "Si", "C", "Si", "C", "Si", "C", "Si", "C", "Si", "C", "Si", "C", "Si", "C", "Si", "C", "Si", "C", "Si", "C", "Si", "C", "Si", "C", "Si", "C", "Si", "C", "Si", "C", "Si", "C", "Si", "C", "Si", "C", "Si", "C", "Si", "C", "Si", "C", "Si", "C", "Si", "C", "Si", "C", "Si", "C", "Si", "C", "Si", "C", "Si", "C", "C", "Si", "C", "Si", "Si", "C", "C", "Si", "Si", "Si", "Si", "C", "C", "C", "C", "Si", "Ga", "Ga", "Ga", "Ga", "Ga", "Ga", "Ga", "Ga", "Ga", "Ga", "Nb", "Nb", "Nb", "Ga", "Ga", "Ga", "Ga", "Ga", "Ga", "Ga", "Ga", "Ga", "Nb", "Nb", "Nb", "Ga", "Ga", "Ga", "Ga", "Ga", "Ga", "Ga", "Ga", "Ga"], "cartesian_positions_angstrom": [[-3.112, 5.536, -15.967], [-0.914, 3.065, -15.796], [-8.176, 4.107, -15.676], [-5.398, 3.763, -15.031], [1.743, 2.52, -15.015], [-1.695, 1.48, -13.917], [-4.608, 6.158, -13.904], [-1.391, 5.8, -13.929], [-2.993, 3.829, -13.658], [0.071, 3.705, -13.398], [3.028, 4.034, -13.244], [-6.788, 4.709, -13.033], [-3.059, 3.277, -11.628], [-4.637, 2.255, -11.608], [-6.19, 3.316, -11.55], [-1.534, 2.187, -11.496], [-4.63, 6.601, -11.487], [0.042, 3.155, -11.509], [-7.639, 6.465, -11.451], [-6.179, 7.605, -11.429], [-3.064, 4.372, -10.083], [-1.531, 5.455, -10.079], [-4.614, 5.429, -10.02], [0.004, 4.34, -10.047], [-1.552, 1.073, -9.999], [-6.155, 4.348, -9.988], [-0.006, 0.005, -9.96], [-7.693, 5.409, -9.92], [-3.074, 3.278, -8.513], [-4.607, 2.176, -8.501], [-4.615, 6.529, -8.465], [-1.545, 2.185, -8.47], [-6.147, 3.251, -8.463], [-0.006, 3.269, -8.478], [1.536, 2.178, -8.433], [-6.159, 7.612, -8.438], [-1.535, 5.444, -6.949], [-3.076, 4.355, -6.951], [-4.617, 5.437, -6.932], [-1.54, 1.09, -6.932], [-6.155, 4.348, -6.924], [-0.001, 4.354, -6.936], [-7.696, 5.438, -6.905], [0.001, -0.0, -6.912], [-4.617, 6.528, -5.388], [-6.156, 3.261, -5.387], [-1.537, 6.529, -5.397], [-3.077, 3.268, -5.4], [-7.696, 6.531, -5.378], [-6.157, 7.616, -5.38], [-1.539, 2.178, -5.39], [-0.0, 3.267, -5.391], [-6.157, 4.354, -3.848], [-4.618, 5.442, -3.848], [-3.079, 4.354, -3.848], [-1.539, 5.442, -3.848], [-9.236, 4.354, -3.848], [-7.696, 5.442, -3.848], [0.0, 4.354, -3.848], [-1.539, 1.088, -3.848], [-4.618, 6.531, -2.309], [-6.157, 3.265, -2.309], [-4.618, 2.177, -2.309], [-3.079, 3.265, -2.309], [-7.696, 6.531, -2.309], [-6.157, 7.619, -2.309], [-1.539, 2.177, -2.309], [0.0, 3.265, -2.309], [-6.157, 4.354, -0.77], [-4.618, 5.442, -0.77], [-3.079, 4.354, -0.77], [-1.539, 5.442, -0.77], [-6.157, 8.708, -0.77], [-7.696, 5.442, -0.77], [0.0, 4.354, -0.77], [-1.539, 1.088, -0.77], [-4.618, 6.531, 0.77], [-6.157, 3.265, 0.77], [-4.618, 2.177, 0.77], [-3.079, 3.265, 0.77], [-7.696, 6.531, 0.77], [-6.157, 7.619, 0.77], [-1.539, 2.177, 0.77], [0.0, 3.265, 0.77], [-6.157, 4.354, 2.309], [-4.618, 5.442, 2.309], [-3.079, 4.354, 2.309], [-1.539, 5.442, 2.309], [-9.236, 4.354, 2.309], [-7.696, 5.442, 2.309], [0.0, 4.354, 2.309], [-1.539, 1.088, 2.309], [-4.618, 6.531, 3.848], [-6.157, 3.265, 3.848], [-4.618, 2.177, 3.848], [-3.079, 3.265, 3.848], [-7.696, 6.531, 3.848], [-6.157, 7.619, 3.848], [-1.539, 2.177, 3.848], [0.0, 3.265, 3.848], [-6.157, 4.362, 5.38], [-4.61, 5.436, 5.372], [-3.073, 4.351, 5.391], [-1.542, 5.447, 5.402], [-9.249, 4.362, 5.374], [-7.705, 5.442, 5.394], [-0.013, 4.352, 5.401], [-1.555, 1.09, 5.404], [-6.17, 7.593, 6.864], [-4.621, 6.551, 6.886], [-6.158, 3.272, 6.909], [-4.621, 2.194, 6.955], [1.518, 2.18, 6.947], [-3.085, 3.263, 6.947], [-0.024, 3.238, 6.947], [-1.548, 2.152, 6.978], [-6.159, 4.418, 8.4], [-3.119, 4.451, 8.416], [-6.11, 8.635, 8.401], [-1.538, 5.428, 8.446], [-4.66, 5.52, 8.416], [-1.52, 0.957, 8.464], [-7.728, 5.43, 8.455], [-0.035, 4.343, 8.467], [-5.222, 6.818, 9.989], [-1.363, 1.422, 10.374], [-1.614, 5.904, 10.418], [-7.746, 5.71, 10.535], [-6.086, 3.579, 10.624], [-3.255, 3.715, 10.632], [-0.224, 3.679, 10.923], [2.357, 3.463, 11.953], [-4.854, 5.068, 12.17], [-2.895, 1.957, 12.326], [-0.099, 1.732, 12.791], [-4.248, 7.621, 12.964], [-2.104, 4.658, 12.936], [-6.695, 5.889, 13.818], [0.544, 4.314, 13.85], [-4.681, 2.958, 13.859], [-5.99, 8.558, 14.678], [-1.784, 2.733, 14.698], [-3.865, 5.634, 14.691], [0.897, 2.48, 15.676], [-1.122, 5.384, 15.597], [-6.297, 3.983, 15.594], [-1.521, 0.795, 16.504], [-3.543, 3.675, 16.482], [-5.604, 6.634, 16.435], [-7.998, 4.859, 17.363], [-0.891, 3.472, 17.458], [-2.822, 6.37, 17.331], [1.903, 3.21, 18.271], [-3.243, 1.727, 18.344], [-5.108, 4.826, 18.247], [-0.443, 1.489, 19.142], [-2.54, 4.633, 19.348], [-4.467, 7.29, 19.095]]}}, {"contact_face": "(110)", "contact_strains_percent": [1.6, -6.0], "area_angstrom2": 67.0, "formula": "C70Ga49Nb16Si70", "electron_barrier_eV": 0.77, "hole_barrier_eV": 1.45, "interface_energy_J_per_m2": 2.61, "rough_electron_barriers_at_the_semiconductors_upper_and_lower_faces_from_the_field_in_its_middle_eV": [0.68, 0.86], "k_mesh": [6, 2, 1], "largest_force_eV_per_angstrom": 0.081, "relaxation_settled": true, "thickest_mixed_layer_angstrom": 0.0, "contact_atoms": 65, "contact_atoms_over_3.6_angstrom_from_the_semiconductors": 47, "structure_from_the_learned_potential": {"lattice_angstrom": [[3.079, 4.354, 0.0], [-9.236, 8.707, 0.0], [1.957, 0.154, 37.431]], "species": ["Ga", "Ga", "Nb", "Nb", "Nb", "Ga", "Ga", "Ga", "Ga", "Ga", "Ga", "Ga", "Nb", "Nb", "Ga", "Ga", "Ga", "Ga", "C", "Si", "Si", "C", "C", "Si", "Si", "C", "C", "Si", "Si", "C", "Si", "C", "C", "Si", "C", "Si", "Si", "C", "Si", "C", "Si", "C", "Si", "C", "Si", "C", "C", "Si", "C", "C", "Si", "C", "Si", "Si", "C", "Si", "C", "Si", "Si", "C", "Si", "C", "Si", "C", "Si", "C", "Si", "C", "Si", "C", "Si", "C", "Si", "C", "Si", "C", "Si", "C", "Si", "C", "Si", "C", "Si", "C", "Si", "C", "Si", "C", "Si", "C", "Si", "C", "Si", "C", "Si", "C", "Si", "C", "Si", "C", "Si", "C", "Si", "C", "Si", "C", "Si", "C", "Si", "C", "Si", "C", "Si", "C", "Si", "C", "Si", "C", "Si", "C", "Si", "C", "Si", "C", "Si", "C", "Si", "C", "Si", "C", "Si", "C", "Si", "C", "Si", "C", "Si", "C", "C", "Si", "C", "Si", "Si", "C", "Si", "C", "Si", "C", "Si", "C", "Si", "Si", "C", "C", "C", "Si", "C", "Si", "Ga", "Ga", "Ga", "Nb", "Nb", "Ga", "Ga", "Ga", "Ga", "Ga", "Ga", "Ga", "Nb", "Nb", "Nb", "Ga", "Ga", "Ga", "Ga", "Ga", "Ga", "Ga", "Ga", "Ga", "Ga", "Ga", "Nb", "Nb", "Nb", "Ga", "Ga", "Ga", "Ga", "Ga", "Ga", "Ga", "Ga", "Ga", "Nb", "Nb", "Nb", "Ga", "Ga", "Ga", "Ga", "Ga", "Ga"], "cartesian_positions_angstrom": [[-0.154, 2.294, -16.358], [-2.331, 6.681, -16.318], [-5.859, 8.875, -16.218], [1.324, 4.519, -16.282], [-3.838, 4.477, -16.144], [-4.31, 11.041, -15.938], [-1.302, 4.414, -15.072], [-8.321, 8.898, -14.957], [-6.856, 11.026, -14.95], [-3.304, 8.891, -14.892], [-4.884, 6.707, -14.874], [0.282, 6.58, -14.773], [-0.03, 2.39, -13.694], [-2.488, 6.658, -13.641], [-5.533, 9.003, -13.188], [2.213, 4.317, -13.106], [-3.718, 4.329, -13.103], [-0.781, 4.762, -12.759], [-6.129, 7.597, -11.717], [-4.667, 10.911, -11.696], [-4.538, 6.556, -11.631], [-3.003, 7.578, -11.57], [-6.225, 11.952, -11.551], [1.481, 2.203, -11.551], [-1.588, 2.207, -11.495], [-0.083, 3.313, -11.481], [-3.066, 3.3, -11.412], [-1.472, 6.61, -11.269], [-6.155, 8.689, -10.12], [-4.619, 9.803, -10.11], [-3.064, 8.726, -10.1], [-4.605, 5.461, -10.057], [-7.719, 9.761, -10.054], [-6.171, 13.032, -10.034], [1.534, 5.422, -9.992], [0.001, 4.347, -9.943], [-3.07, 4.386, -9.93], [-1.522, 5.427, -9.862], [-4.618, 10.875, -8.527], [-6.161, 7.627, -8.535], [-4.615, 6.556, -8.505], [-3.078, 7.652, -8.502], [-7.694, 10.855, -8.484], [-6.163, 11.952, -8.486], [-1.543, 2.173, -8.445], [0.006, 3.239, -8.442], [-3.076, 3.275, -8.415], [-1.541, 6.561, -8.386], [-4.621, 9.801, -6.962], [-4.616, 5.462, -6.948], [-6.157, 8.701, -6.964], [-7.698, 9.78, -6.941], [-3.079, 8.726, -6.95], [-0.002, -0.017, -6.939], [1.539, 5.431, -6.92], [0.0, 4.348, -6.909], [-1.537, 5.447, -6.884], [-3.078, 4.371, -6.897], [-4.618, 10.881, -5.403], [-6.158, 7.623, -5.405], [-1.54, 6.542, -5.367], [-3.078, 3.268, -5.376], [-4.618, 6.539, -5.395], [-3.078, 7.632, -5.399], [-7.696, 10.874, -5.394], [-6.159, 11.967, -5.393], [-1.54, 2.174, -5.383], [0.001, 3.256, -5.382], [-6.157, 8.708, -3.848], [-4.618, 9.796, -3.848], [-3.079, 4.354, -3.848], [-1.539, 5.442, -3.848], [-3.079, 8.708, -3.848], [-4.618, 5.442, -3.848], [-9.236, 8.708, -3.848], [-7.696, 9.796, -3.848], [0.0, 4.354, -3.848], [1.539, 5.442, -3.848], [-4.618, 10.884, -2.309], [-6.157, 7.619, -2.309], [-1.539, 6.531, -2.309], [-3.079, 3.265, -2.309], [-4.618, 6.531, -2.309], [-3.079, 7.619, -2.309], [-7.696, 10.884, -2.309], [-6.157, 11.973, -2.309], [-1.539, 2.177, -2.309], [0.0, 3.265, -2.309], [-6.157, 8.708, -0.77], [-4.618, 9.796, -0.77], [-3.079, 4.354, -0.77], [-1.539, 5.442, -0.77], [-3.079, 8.708, -0.77], [-4.618, 5.442, -0.77], [-9.236, 8.708, -0.77], [-7.696, 9.796, -0.77], [0.0, 4.354, -0.77], [1.539, 5.442, -0.77], [-4.618, 10.884, 0.77], [-6.157, 7.619, 0.77], [-1.539, 6.531, 0.77], [-3.079, 3.265, 0.77], [-4.618, 6.531, 0.77], [-3.079, 7.619, 0.77], [-7.696, 10.884, 0.77], [-6.157, 11.973, 0.77], [-1.539, 2.177, 0.77], [0.0, 3.265, 0.77], [-6.157, 8.708, 2.309], [-4.618, 9.796, 2.309], [-3.079, 4.354, 2.309], [-1.539, 5.442, 2.309], [-3.079, 8.708, 2.309], [-4.618, 5.442, 2.309], [-9.236, 8.708, 2.309], [-7.696, 9.796, 2.309], [0.0, 4.354, 2.309], [1.539, 5.442, 2.309], [-4.618, 10.884, 3.848], [-6.157, 7.619, 3.848], [-1.539, 6.531, 3.848], [-3.079, 3.265, 3.848], [-4.618, 6.531, 3.848], [-3.079, 7.619, 3.848], [-7.696, 10.884, 3.848], [-6.157, 11.973, 3.848], [-1.539, 2.177, 3.848], [0.0, 3.265, 3.848], [-6.155, 8.721, 5.396], [-4.618, 9.815, 5.402], [-3.078, 4.355, 5.378], [-1.533, 5.433, 5.39], [-3.081, 8.718, 5.364], [-4.619, 5.441, 5.367], [-9.237, 8.705, 5.41], [-7.695, 9.799, 5.411], [0.004, 4.339, 5.391], [1.534, 5.434, 5.386], [-3.073, 7.588, 6.867], [-4.621, 6.539, 6.89], [-3.079, 3.258, 6.917], [-1.533, 6.522, 6.932], [-1.548, 2.158, 6.937], [-0.004, 3.218, 6.932], [-4.616, 10.909, 6.969], [-6.149, 7.63, 6.95], [-7.69, 10.863, 6.988], [-6.166, 11.99, 6.984], [-3.042, 8.738, 8.307], [-4.634, 5.44, 8.368], [-3.108, 4.432, 8.396], [-0.031, 4.372, 8.402], [-4.584, 9.808, 8.447], [-1.546, 5.468, 8.452], [1.475, 5.435, 8.453], [-6.109, 8.747, 8.492], [-7.683, 9.78, 8.578], [-0.051, 0.042, 8.574], [0.533, 6.596, 9.917], [-5.185, 6.626, 9.965], [-6.978, 11.159, 10.03], [-4.219, 9.057, 10.491], [-1.622, 4.657, 10.51], [-2.814, 6.892, 11.416], [-4.36, 4.634, 11.558], [0.761, 4.58, 11.736], [-6.542, 9.032, 11.768], [-0.71, 2.483, 11.793], [-4.917, 11.24, 11.789], [0.203, 0.303, 12.783], [-0.27, 6.848, 12.956], [-5.469, 6.817, 12.97], [1.747, 2.483, 13.098], [-3.895, 8.971, 13.136], [-1.824, 4.682, 13.154], [-6.456, 8.989, 14.414], [0.727, 4.687, 14.396], [-4.407, 4.658, 14.294], [-4.91, 11.185, 14.442], [-0.827, 2.492, 14.451], [-2.87, 6.834, 14.332], [-5.416, 6.808, 15.734], [1.75, 2.483, 15.743], [-0.331, 6.863, 15.698], [0.207, 0.309, 15.738], [-1.855, 4.676, 15.834], [-3.895, 8.998, 15.823], [-4.928, 11.187, 17.111], [-0.819, 2.49, 17.121], [-2.876, 6.837, 17.119], [-6.458, 9.012, 17.108], [0.715, 4.667, 17.077], [-4.421, 4.661, 17.114], [-3.892, 9.005, 18.522], [0.201, 0.323, 18.454], [-1.853, 4.654, 18.542], [1.744, 2.496, 18.419], [-0.311, 6.834, 18.418], [-5.441, 6.835, 18.486], [-6.465, 8.998, 19.782], [0.718, 4.664, 19.746], [-4.421, 4.666, 19.826], [-4.906, 11.205, 19.816], [-0.842, 2.489, 19.899], [-2.891, 6.822, 19.862]]}, "structure_relaxed_in_r2scan": {"lattice_angstrom": [[3.079, 4.354, 0.0], [-9.236, 8.707, 0.0], [2.057, 0.12, 37.418]], "species": ["Ga", "Ga", "Nb", "Nb", "Nb", "Ga", "Ga", "Ga", "Ga", "Ga", "Ga", "Ga", "Nb", "Nb", "Ga", "Ga", "Ga", "Ga", "C", "Si", "Si", "C", "C", "Si", "Si", "C", "C", "Si", "Si", "C", "Si", "C", "C", "Si", "C", "Si", "Si", "C", "Si", "C", "Si", "C", "Si", "C", "Si", "C", "C", "Si", "C", "C", "Si", "C", "Si", "Si", "C", "Si", "C", "Si", "Si", "C", "Si", "C", "Si", "C", "Si", "C", "Si", "C", "Si", "C", "Si", "C", "Si", "C", "Si", "C", "Si", "C", "Si", "C", "Si", "C", "Si", "C", "Si", "C", "Si", "C", "Si", "C", "Si", "C", "Si", "C", "Si", "C", "Si", "C", "Si", "C", "Si", "C", "Si", "C", "Si", "C", "Si", "C", "Si", "C", "Si", "C", "Si", "C", "Si", "C", "Si", "C", "Si", "C", "Si", "C", "Si", "C", "Si", "C", "Si", "C", "Si", "C", "Si", "C", "Si", "C", "Si", "C", "Si", "C", "C", "Si", "C", "Si", "Si", "C", "Si", "C", "Si", "C", "Si", "C", "Si", "Si", "C", "C", "C", "Si", "C", "Si", "Ga", "Ga", "Ga", "Nb", "Nb", "Ga", "Ga", "Ga", "Ga", "Ga", "Ga", "Ga", "Nb", "Nb", "Nb", "Ga", "Ga", "Ga", "Ga", "Ga", "Ga", "Ga", "Ga", "Ga", "Ga", "Ga", "Nb", "Nb", "Nb", "Ga", "Ga", "Ga", "Ga", "Ga", "Ga", "Ga", "Ga", "Ga", "Nb", "Nb", "Nb", "Ga", "Ga", "Ga", "Ga", "Ga", "Ga"], "cartesian_positions_angstrom": [[-0.219, 2.289, -16.325], [-2.38, 6.692, -16.298], [-5.924, 8.845, -16.291], [1.268, 4.497, -16.275], [-3.888, 4.49, -16.188], [-4.378, 11.008, -15.957], [-1.4, 4.422, -15.023], [-8.353, 8.875, -15.028], [-6.891, 10.948, -14.856], [-3.385, 8.862, -14.897], [-4.95, 6.711, -14.866], [0.238, 6.62, -14.822], [-0.092, 2.332, -13.694], [-2.58, 6.65, -13.656], [-5.545, 9.001, -13.192], [2.39, 4.27, -13.07], [-3.744, 4.314, -13.072], [-0.559, 4.865, -12.813], [-6.131, 7.591, -11.713], [-4.666, 10.894, -11.683], [-4.534, 6.558, -11.616], [-2.993, 7.58, -11.549], [-6.226, 11.915, -11.511], [1.468, 2.167, -11.555], [-1.584, 2.242, -11.481], [-0.053, 3.333, -11.51], [-3.065, 3.306, -11.404], [-1.467, 6.598, -11.289], [-6.156, 8.679, -10.109], [-4.616, 9.795, -10.096], [-3.056, 8.726, -10.088], [-4.6, 5.465, -10.04], [-7.726, 9.751, -10.042], [-6.177, 13.027, -10.016], [1.54, 5.436, -9.991], [0.003, 4.36, -9.951], [-3.065, 4.39, -9.927], [-1.522, 5.43, -9.867], [-4.617, 10.87, -8.52], [-6.163, 7.624, -8.523], [-4.614, 6.558, -8.498], [-3.074, 7.65, -8.494], [-7.696, 10.853, -8.483], [-6.165, 11.947, -8.477], [-1.541, 2.177, -8.446], [0.009, 3.243, -8.454], [-3.074, 3.276, -8.413], [-1.539, 6.56, -8.394], [-4.621, 9.796, -6.955], [-4.614, 5.458, -6.944], [-6.157, 8.698, -6.956], [-7.7, 9.774, -6.939], [-3.078, 8.722, -6.946], [-0.003, -0.021, -6.935], [1.541, 5.432, -6.919], [0.003, 4.348, -6.916], [-1.534, 5.445, -6.887], [-3.075, 4.368, -6.899], [-4.62, 10.88, -5.403], [-6.158, 7.617, -5.398], [-1.537, 6.539, -5.37], [-3.077, 3.268, -5.374], [-4.615, 6.537, -5.397], [-3.075, 7.629, -5.395], [-7.696, 10.873, -5.396], [-6.161, 11.966, -5.388], [-1.539, 2.176, -5.384], [0.002, 3.258, -5.383], [-6.157, 8.708, -3.848], [-4.618, 9.796, -3.848], [-3.079, 4.354, -3.848], [-1.539, 5.442, -3.848], [-3.079, 8.708, -3.848], [-4.618, 5.442, -3.848], [-9.236, 8.708, -3.848], [-7.696, 9.796, -3.848], [0.0, 4.354, -3.848], [1.539, 5.442, -3.848], [-4.618, 10.884, -2.309], [-6.157, 7.619, -2.309], [-1.539, 6.531, -2.309], [-3.079, 3.265, -2.309], [-4.618, 6.531, -2.309], [-3.079, 7.619, -2.309], [-7.696, 10.884, -2.309], [-6.157, 11.973, -2.309], [-1.539, 2.177, -2.309], [0.0, 3.265, -2.309], [-6.157, 8.708, -0.77], [-4.618, 9.796, -0.77], [-3.079, 4.354, -0.77], [-1.539, 5.442, -0.77], [-3.079, 8.708, -0.77], [-4.618, 5.442, -0.77], [-9.236, 8.708, -0.77], [-7.696, 9.796, -0.77], [0.0, 4.354, -0.77], [1.539, 5.442, -0.77], [-4.618, 10.884, 0.77], [-6.157, 7.619, 0.77], [-1.539, 6.531, 0.77], [-3.079, 3.265, 0.77], [-4.618, 6.531, 0.77], [-3.079, 7.619, 0.77], [-7.696, 10.884, 0.77], [-6.157, 11.973, 0.77], [-1.539, 2.177, 0.77], [0.0, 3.265, 0.77], [-6.157, 8.708, 2.309], [-4.618, 9.796, 2.309], [-3.079, 4.354, 2.309], [-1.539, 5.442, 2.309], [-3.079, 8.708, 2.309], [-4.618, 5.442, 2.309], [-9.236, 8.708, 2.309], [-7.696, 9.796, 2.309], [0.0, 4.354, 2.309], [1.539, 5.442, 2.309], [-4.618, 10.884, 3.848], [-6.157, 7.619, 3.848], [-1.539, 6.531, 3.848], [-3.079, 3.265, 3.848], [-4.618, 6.531, 3.848], [-3.079, 7.619, 3.848], [-7.696, 10.884, 3.848], [-6.157, 11.973, 3.848], [-1.539, 2.177, 3.848], [0.0, 3.265, 3.848], [-6.157, 8.718, 5.399], [-4.618, 9.811, 5.402], [-3.08, 4.356, 5.38], [-1.536, 5.433, 5.384], [-3.08, 8.72, 5.366], [-4.621, 5.444, 5.374], [-9.236, 8.702, 5.409], [-7.694, 9.793, 5.403], [0.005, 4.346, 5.386], [1.538, 5.436, 5.38], [-3.07, 7.587, 6.887], [-4.626, 6.544, 6.898], [-3.089, 3.264, 6.916], [-1.528, 6.506, 6.928], [-1.547, 2.179, 6.913], [0.002, 3.228, 6.917], [-4.614, 10.909, 6.96], [-6.152, 7.636, 6.957], [-7.694, 10.859, 6.972], [-6.164, 11.987, 6.982], [-3.031, 8.736, 8.312], [-4.634, 5.437, 8.387], [-3.104, 4.422, 8.408], [0.018, 4.367, 8.4], [-4.589, 9.813, 8.458], [-1.529, 5.426, 8.432], [1.492, 5.474, 8.423], [-6.14, 8.757, 8.505], [-7.697, 9.801, 8.569], [-0.061, 0.058, 8.569], [0.587, 6.572, 9.926], [-5.15, 6.602, 10.017], [-7.123, 11.246, 10.018], [-4.291, 9.07, 10.433], [-1.6, 4.643, 10.489], [-2.737, 6.923, 11.325], [-4.291, 4.637, 11.624], [0.813, 4.49, 11.647], [-6.549, 8.951, 11.707], [-0.673, 2.47, 11.759], [-4.94, 11.189, 11.88], [0.172, 0.3, 12.785], [-0.27, 6.777, 12.953], [-5.439, 6.78, 12.962], [1.802, 2.418, 13.085], [-3.86, 8.926, 13.067], [-1.82, 4.62, 13.11], [-6.435, 8.934, 14.391], [0.745, 4.616, 14.359], [-4.392, 4.605, 14.315], [-4.892, 11.124, 14.457], [-0.803, 2.425, 14.416], [-2.848, 6.785, 14.313], [-5.395, 6.759, 15.738], [1.765, 2.428, 15.733], [-0.303, 6.794, 15.704], [0.23, 0.251, 15.715], [-1.833, 4.611, 15.772], [-3.869, 8.941, 15.768], [-4.9, 11.131, 17.112], [-0.803, 2.432, 17.105], [-2.842, 6.778, 17.091], [-6.432, 8.954, 17.096], [0.731, 4.607, 17.074], [-4.384, 4.601, 17.103], [-3.869, 8.949, 18.474], [0.234, 0.255, 18.438], [-1.838, 4.604, 18.494], [1.761, 2.438, 18.411], [-0.281, 6.769, 18.422], [-5.412, 6.777, 18.472], [-6.441, 8.947, 19.769], [0.755, 4.612, 19.77], [-4.397, 4.609, 19.814], [-4.877, 11.149, 19.827], [-0.803, 2.427, 19.862], [-2.854, 6.761, 19.836]]}}], "notes_on_the_results": {"notes": ["the search could add or remove atoms at the chemical potentials given, as if from a reservoir, and the interface energy includes what that gained; had the two crystals been their only source, with pure elements left over, the same cells would give 2.60 J/m², or less if those elements reacted in turn"]}, "run_times": ["structure search with the learned potential PET-MAD, 3 runs (141 to 205 atoms): 701 to 1,149 s each on 16 vCPUs (AMD EPYC).", "r²SCAN relaxation in our DFT code, 3 runs (141 to 205 atoms): 139 to 593 s each on 16 vCPUs (AMD EPYC, Intel Xeon).", "r²SCAN single point in our DFT code (141 atoms): 397 s on 16 vCPUs (AMD EPYC).", "r²SCAN single point in our DFT code, 2 runs (158 to 205 atoms): 222 to 246 s each on 16 vCPUs (AMD EPYC)."]}